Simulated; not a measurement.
{"fragment": "CCHCCHCHCC", "formula": "C7H3", "covered_by": "O*, 8 in the cell, or 7.9 a nm²", "face": "Ru(0001)", "about": "Part of a network of reactions for the thermal atomic layer deposition of Ru on itself. The slab was cut from the crystal at rev-vdW-DF2's lattice (a = 2.711, c = 4.276 Å), and is 6.4 Å thick, with its lowest 50% of atoms held. In rev-vdW-DF2's tests of this slab with Cl, CO and an adatom, a finer k-mesh than the energies' moved an energy of adsorption by up to 0.01 eV (0.5%), a wider cell (where the site was the same) by 0.01 eV (0.6%), and more held layers by 0.07 eV (3.3%), where the percentages are of those energies' mean size.", "method": "Plane-wave PAW DFT in our DFT code. rev-vdW-DF2 made the structures and vibrations, from starts that learned potentials proposed, and r²SCAN+rVV10, optB88-vdW and RPBE are single points on those structures. optB88-vdW is close kin to rev-vdW-DF2, so their agreement shows little. RPBE has no dispersion, so it binds large fragments too weakly, to the slab and to each other. A star marks what is adsorbed. Energies are electronic, with no zero-point energy unless they say so. PET-MAD ran with D3 dispersion. The slab is Ru64, with its lowest 32 atoms held, in a cell of 1.02 nm² by 25 Å, with a dipole correction. Its k-mesh is 2×2 shifted for structures and 3×3 shifted for energies, which are extrapolated from a Gaussian smearing of 0.2 eV. Each energy had a search for lower electronic states. rev-vdW-DF2's also tested for a magnet, and the other methods have spin only where it found one. In a bond or a structure the slab's atoms are marked (s) and the layer's (l), and z is from the slab's highest atom under the layer alone. Atoms count as bonded within 1.22 times the sum of their covalent radii plus 0.1 Å, and hollows of different stacking aren't told apart. Wavenumbers are with the slab held still, so by the reduced mass the stretch of a bond to one of its atoms is too low, by up to about half where that atom is much the lighter. The layer is held still too, so the stretch of a heavy atom's bond to one of its light atoms can be several times too low. The layer's copies are spectators, and whatever the equation names is added to them. Every structure has that same count, which stay whole on the slab but are arranged anew, and its energy is taken against the layer alone, as its own search arranged it, which needn't be the lowest way. What is added can squeeze the spectators into the rest of a small cell, which can cost more than on a wide face at this coverage. Only a metal atom that is added, bare or in a complex, may bond to spectators, and not if one of its ligands is their like. Any other bond to one counts as another species, and so as another step. Whether such a layer would form, or last at a process's temperature, isn't tested here.", "the_layer_alone_in_rev-vdW-DF2": {"copies_by_their_bonds": {"O to 3 Ru": 8}}, "known_errors": ["Against 9 binding energies of H, O and small molecules on Ru, Rh and Ir, derived from measurements, the mean absolute error was 0.33 eV (29% of the mean size) in rev-vdW-DF2, 0.49 (43%) in r²SCAN+rVV10, 0.33 (29%) in optB88-vdW and 0.29 (25%) in RPBE. In rev-vdW-DF2, all of them were too strong. RPBE's error is mostly that of NH₃ and two alkanes, which it binds too weakly or not at all. In rev-vdW-DF2, 7 differences between them of over 0.2 eV (0.61 on average) were 25% off, and 100% had the right sign. So rev-vdW-DF2 missed our pass mark (0.2 eV and 25%, with differences under 50% off and 85% right in sign). Trends between faces are barely tested. No measured case had a halogen, a precursor or a large ligand, or was on Mo or a compound.", "That check is of clean faces. Among spectators only two values were checked, water's binding among O on Ru and CO's barrier to burning among O on Rh (with 0.44 of a layer, against the measured 0.5), and the mean absolute error was 0.18 eV (20% of the mean size) in rev-vdW-DF2, 0.33 (37%) in r²SCAN+rVV10, 0.18 (21%) in optB88-vdW and 0.27 (30%) in RPBE. These are too few for a pass.", "A lower arrangement may exist. A fragment that is no step's reactant has seldom had such a start.", "Of 161 random states and tops on covered faces, a search twice as long from another seed found one lower by over 0.1 eV for 29 (18%), by 1.12 eV at most, and only a higher one for 25. It found one for 1 of the 2 that had none.", "In 14 random cases with no spin in the narrower cells, VASP's r²SCAN+rVV10 gave the saddles' heights over their two ends within 0.008 eV of this program's on average (1.0% of their mean size), and 0.04 eV at worst."], "search": "The learned potential PET-MAD relaxed 56 starts, and then 32 changes to the lowest. Some were set aside, as it broke up (8 starts); it bonded to a spectator (1 start); a spectator rose out of contact with the slab (1 start). Another learned potential relaxed the lowest again. DFT relaxed 5 of the proposed structures.", "reaction": "7 CH4(g) → CCHCCHCHCC* + 12.5 H2(g)", "its_energy_eV": {"covered": {"rev-vdW-DF2": 9.48, "r²SCAN+rVV10": 10.35, "optB88-vdW": 9.74, "RPBE": 12.13, "range": "2.65 eV, 25% of their mean size (0.87 eV without RPBE)", "signs": "agree"}, "clean": {"rev-vdW-DF2": 7.06, "r²SCAN+rVV10": 7.85, "optB88-vdW": 7.32, "RPBE": 9.55}}, "rise_from_the_clean_face_eV": {"rev-vdW-DF2": 2.42, "r²SCAN+rVV10": 2.49, "optB88-vdW": 2.42, "RPBE": 2.59, "range": "0.17 eV, 7% of their mean size (0.07 eV without RPBE)", "signs": "agree"}, "in_rev-vdW-DF2": {"bonded": "C to 3 Ru (×3); C to 2 Ru; C to 1 Ru (×3)", "bonded_on_the_clean_face": "C to 3 Ru (×3); C to 1 Ru (×3); C to 2 Ru", "bonds_to_the_slab_Å": {"C1–Ru(s)": [1.96, 2.08, 2.13], "C2–Ru(s)": [2.07, 2.44], "C3–Ru(s)": [2.49], "C5–Ru(s)": [2.37], "C7–Ru(s)": [2.13, 2.25, 2.54], "C8–Ru(s)": [2.23], "C10–Ru(s)": [1.97, 2.0, 2.09]}, "own_bonds_Å": {"C1–C2": 1.34, "C2–C3": 1.41, "C3–C5": 1.39, "C5–C7": 1.45, "C7–C8": 1.45, "C8–C10": 1.41}, "bader_charge_e": -1.12, "bader_charges_e": {"C1": -0.36, "C2": -0.25, "C3": 0.0, "C5": -0.07, "C7": -0.22, "C8": -0.05, "C10": -0.41}, "work_function_eV": {"the_layer_alone": 6.06, "with_it": 5.26}, "wavenumbers_cm-1": "152 213 228 268 333 364 400 427 457 476 514 537 581 617 721 822 860 935 950 1079 1116 1199 1249 1327 1376 1461 1591 2999 3015 3039", "to_the_nearest_spectators_Å": ["C1–O(l) 2.66", "C1–O(l) 2.68", "C10–O(l) 2.96"], "structure_Å": "C1 0.00 0.00 1.27; C2 0.32 -1.25 1.65; C3 -0.19 -2.38 2.32; H4 -1.12 -2.26 2.88; C5 0.34 -3.67 2.27; H6 -0.25 -4.42 2.80; C7 1.58 -4.16 1.69; C8 1.88 -5.52 2.09; H9 1.26 -6.01 2.86; C10 2.77 -6.26 1.29; Ru(s) 0.04 1.51 0.03; Ru(s) 1.37 -0.89 -0.09; Ru(s) -1.37 -0.82 -0.05; Ru(s) -0.03 -3.21 -0.03; Ru(s) 2.62 -3.23 0.08; Ru(s) 1.37 -5.54 -0.08; Ru(s) 4.06 -5.58 -0.03; Ru(s) 2.73 -7.83 0.04; O(l) 1.41 2.26 1.24; O(l) -2.68 -0.01 1.25; O(l) 5.35 -4.80 1.26"}, "run_times": ["a search for a fragment's layers with the learned potential PET-MAD (82 atoms): 707 s on 16 vCPUs (AMD EPYC).", "anneals by molecular dynamics, and relaxations with a learned potential, and not DFT (72 atoms): 100 s on one shared H100.", "relaxations with a learned potential, and not DFT, 2 runs (72 to 82 atoms): 1 to 2 s each on one shared H100.", "rev-vdW-DF2 relaxation of a slab in our DFT code, 9 runs (72 to 82 atoms): 32 to 293 s each on 16 vCPUs (AMD EPYC, Intel Xeon).", "rev-vdW-DF2 single point on a slab in our DFT code, with a search for lower electronic states, 5 runs (72 to 82 atoms): 24 to 974 s each on 16 vCPUs (AMD EPYC, Intel Xeon).", "a search for a fragment's poses with the learned potential PET-MAD (74 atoms): 398 s on 16 vCPUs (AMD EPYC).", "a search for a fragment's poses among spectators with the learned potential PET-MAD (82 atoms): 184 s on 16 vCPUs (Intel Xeon).", "r²SCAN+rVV10 single point on a slab in our DFT code, with a search for lower electronic states, 2 runs (72 to 82 atoms): 116 to 294 s each on 16 vCPUs (AMD EPYC, Intel Xeon).", "optB88-vdW single point on a slab in our DFT code, with a search for lower electronic states, 2 runs (72 to 82 atoms): 36 to 201 s each on 16 vCPUs (AMD EPYC, Intel Xeon).", "RPBE single point on a slab in our DFT code, with a search for lower electronic states, 2 runs (72 to 82 atoms): 41 to 51 s each on 16 vCPUs (AMD EPYC).", "rev-vdW-DF2 force constants of an adsorbate by finite differences in our DFT code, 2 runs (82 atoms): 462 to 495 s each on 16 vCPUs (AMD EPYC)."]}